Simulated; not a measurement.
{"formula": "BaGeN2", "space_group": "Cmce", "property": "infrared spectrum", "method": {"name": "r²SCAN, from the harmonic vibrations at Γ and the Born charges", "program": "dft", "known_error": "In our tests of r²SCAN on 200 measured infrared and Raman lines of 41 crystals, half of the frequencies were within 1.6% and nine in ten within 7%, soft ones worst, but no intensity was compared with a measurement."}, "notes": ["By symmetry, the optical modes are 7Ag + 5B1g + 4B2g + 8B3g, seen in Raman spectra alone; 7B1u + 6B2u + 4B3u, seen in infrared spectra alone; and 4Au, seen in neither.", "Only a few kinds of bond are examined in naming a mode's motion, so it may also stretch others.", "The lines are at their harmonic, transverse frequencies. Stability away from Γ wasn't calculated. Intensities are areas, averaged over directions and for a mole of the formula as it's written. A relative one has the largest as 100, and is null where symmetry forbids the line. Brackets give the direction of the field that is absorbed. Only the main shares of the kinetic energy are given.", "The remaining notes are on the crystal's structure and ground state.", "The gap in r²SCAN is typically 20 to 30% too narrow, by our tests."], "values": {"infrared_active_lines": 17, "strongest_line_cm-1": 749, "its_intensity_km_per_mol": 871, "total_intensity_km_per_mol": 4012, "highest_polar_longitudinal_frequency_cm-1": 880, "lines": [{"frequency_cm-1": 70, "symmetry": "Au", "relative_intensity": null, "raman_active": false, "kinetic_energy": "Ba 94%"}, {"frequency_cm-1": 77, "symmetry": "B1g", "relative_intensity": null, "raman_active": true, "kinetic_energy": "Ba 53%, Ge 30%, N 17%"}, {"frequency_cm-1": 80, "symmetry": "B1u (∥ c)", "relative_intensity": 0, "raman_active": false, "kinetic_energy": "Ba 96%"}, {"frequency_cm-1": 85, "symmetry": "B3u (∥ a)", "relative_intensity": 11, "raman_active": false, "kinetic_energy": "Ge 40%, Ba 40%, N 20%"}, {"frequency_cm-1": 91, "symmetry": "B3g", "relative_intensity": null, "raman_active": true, "kinetic_energy": "Ba 99%"}, {"frequency_cm-1": 93, "symmetry": "Ag", "relative_intensity": null, "raman_active": true, "kinetic_energy": "Ba 99%"}, {"frequency_cm-1": 100, "symmetry": "Ag", "relative_intensity": null, "raman_active": true, "kinetic_energy": "Ba 93%"}, {"frequency_cm-1": 111, "symmetry": "B3g", "relative_intensity": null, "raman_active": true, "kinetic_energy": "Ba 99%"}, {"frequency_cm-1": 118, "symmetry": "B1u (∥ c)", "relative_intensity": 13, "raman_active": false, "kinetic_energy": "Ge 46%, Ba 38%, N 16%"}, {"frequency_cm-1": 119, "symmetry": "B2u (∥ b)", "relative_intensity": 5, "raman_active": false, "kinetic_energy": "Ba 72%, Ge 20%"}, {"frequency_cm-1": 120, "symmetry": "B2g", "relative_intensity": null, "raman_active": true, "kinetic_energy": "Ba 99%"}, {"frequency_cm-1": 123, "symmetry": "B1g", "relative_intensity": null, "raman_active": true, "kinetic_energy": "Ba 47%, Ge 32%, N 21%"}, {"frequency_cm-1": 136, "symmetry": "B2u (∥ b)", "relative_intensity": 11, "raman_active": false, "kinetic_energy": "Ba 62%, Ge 24%"}, {"frequency_cm-1": 150, "symmetry": "B3u (∥ a)", "relative_intensity": 2, "raman_active": false, "kinetic_energy": "N 95%"}, {"frequency_cm-1": 160, "symmetry": "Au", "relative_intensity": null, "raman_active": false, "kinetic_energy": "N 53%, Ge 41%"}, {"frequency_cm-1": 182, "symmetry": "Ag", "relative_intensity": null, "raman_active": true, "kinetic_energy": "Ge 69%, N 25%"}, {"frequency_cm-1": 187, "symmetry": "B1g", "relative_intensity": null, "raman_active": true, "kinetic_energy": "N 80%, Ge 20%"}, {"frequency_cm-1": 193, "symmetry": "B1u (∥ c)", "relative_intensity": 3, "raman_active": false, "kinetic_energy": "Ge 73%, N 19%"}, {"frequency_cm-1": 201, "symmetry": "B3g", "relative_intensity": null, "raman_active": true, "kinetic_energy": "Ge 80%, N 19%"}, {"frequency_cm-1": 212, "symmetry": "B2g", "relative_intensity": null, "raman_active": true, "kinetic_energy": "N 70%, Ge 29%"}, {"frequency_cm-1": 233, "symmetry": "B2u (∥ b)", "relative_intensity": 0, "raman_active": false, "kinetic_energy": "Ge 77%"}, {"frequency_cm-1": 263, "symmetry": "B1g", "relative_intensity": null, "raman_active": true, "kinetic_energy": "N 91%"}, {"frequency_cm-1": 288, "symmetry": "B2g", "relative_intensity": null, "raman_active": true, "kinetic_energy": "N 64%, Ge 36%"}, {"frequency_cm-1": 288, "symmetry": "B3g", "relative_intensity": null, "raman_active": true, "kinetic_energy": "Ge 64%, N 35%"}, {"frequency_cm-1": 303, "symmetry": "Ag", "relative_intensity": null, "raman_active": true, "kinetic_energy": "Ge 76%, N 23%"}, {"frequency_cm-1": 330, "symmetry": "B1u (∥ c)", "relative_intensity": 47, "raman_active": false, "kinetic_energy": "N 86%"}, {"frequency_cm-1": 350, "symmetry": "B3u (∥ a)", "relative_intensity": 60, "raman_active": false, "kinetic_energy": "N 82%, Ge 18%"}, {"frequency_cm-1": 374, "symmetry": "B3g", "relative_intensity": null, "raman_active": true, "kinetic_energy": "N 58%, Ge 41%"}, {"frequency_cm-1": 391, "symmetry": "Au", "relative_intensity": null, "raman_active": false, "kinetic_energy": "N 86%"}, {"frequency_cm-1": 449, "symmetry": "B2g", "relative_intensity": null, "raman_active": true, "kinetic_energy": "N 66%, Ge 34%"}, {"frequency_cm-1": 453, "symmetry": "Au", "relative_intensity": null, "raman_active": false, "kinetic_energy": "N 58%, Ge 42%", "motion": "stretches Ge–N"}, {"frequency_cm-1": 477, "symmetry": "B2u (∥ b)", "relative_intensity": 11, "raman_active": false, "kinetic_energy": "N 87%"}, {"frequency_cm-1": 496, "symmetry": "Ag", "relative_intensity": null, "raman_active": true, "kinetic_energy": "N 57%, Ge 43%", "motion": "stretches Ge–N"}, {"frequency_cm-1": 551, "symmetry": "B3g", "relative_intensity": null, "raman_active": true, "kinetic_energy": "N 95%", "motion": "stretches Ge–N"}, {"frequency_cm-1": 551, "symmetry": "B1u (∥ c)", "relative_intensity": 69, "raman_active": false, "kinetic_energy": "N 88%", "motion": "stretches Ge–N"}, {"frequency_cm-1": 565, "symmetry": "Ag", "relative_intensity": null, "raman_active": true, "kinetic_energy": "N 97%", "motion": "stretches Ge–N"}, {"frequency_cm-1": 583, "symmetry": "B1u (∥ c)", "relative_intensity": 23, "raman_active": false, "kinetic_energy": "N 81%, Ge 19%", "motion": "stretches Ge–N"}, {"frequency_cm-1": 598, "symmetry": "B2u (∥ b)", "relative_intensity": 77, "raman_active": false, "kinetic_energy": "N 76%, Ge 24%", "motion": "stretches Ge–N"}, {"frequency_cm-1": 630, "symmetry": "B2u (∥ b)", "relative_intensity": 4, "raman_active": false, "kinetic_energy": "N 89%", "motion": "stretches Ge–N"}, {"frequency_cm-1": 669, "symmetry": "B3g", "relative_intensity": null, "raman_active": true, "kinetic_energy": "N 97%", "motion": "stretches Ge–N"}, {"frequency_cm-1": 683, "symmetry": "Ag", "relative_intensity": null, "raman_active": true, "kinetic_energy": "N 97%", "motion": "stretches Ge–N"}, {"frequency_cm-1": 749, "symmetry": "B3u (∥ a)", "relative_intensity": 100, "raman_active": false, "kinetic_energy": "N 91%", "motion": "stretches Ge–N"}, {"frequency_cm-1": 751, "symmetry": "B1g", "relative_intensity": null, "raman_active": true, "kinetic_energy": "N 91%", "motion": "stretches Ge–N"}, {"frequency_cm-1": 855, "symmetry": "B1u (∥ c)", "relative_intensity": 23, "raman_active": false, "kinetic_energy": "N 97%", "motion": "stretches Ge–N"}, {"frequency_cm-1": 882, "symmetry": "B3g", "relative_intensity": null, "raman_active": true, "kinetic_energy": "N 94%", "motion": "stretches Ge–N"}]}, "structure": {"cell": {"a": 5.807, "b": 11.868, "c": 7.701}, "sites": [["Ba", "8f", 0, 0.1715, 0.0714], ["Ge", "8f", 0, 0.0554, 0.6453], ["N", "8e", 0.25, 0.3775, 0.25], ["N", "8f", 0, 0.1004, 0.4066]], "relaxed_in": "r²SCAN", "starting_structure": "a calculated one from the Open Quantum Materials Database"}, "ground_state": {"method": "r²SCAN", "program": "dft", "energy_above_hull_meV_per_atom": 0, "magnetic_order": "none"}, "notes_on_the_results": {"notes": ["The Born charges, as means over directions and each element's atoms, are 2.77 for Ba, 2.83 for Ge and −2.80 for N. A line's dipole needn't follow from the mean Born charges, since their principal values run from 1.77 to 3.48 for Ge and from −4.17 to −2.03 for N."]}, "run_times": {"this_property": ["r²SCAN DFPT Γ-point phonons, permittivity and Born charges with their ground state (16 atoms, 72 k-points, further k-points of its own for the field's response): 41 s on 16 vCPUs (AMD EPYC)."]}}